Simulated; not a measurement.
{"material": "Pt₃Ga on InAlAs₂(001)", "family": "metallic compounds on III–V and II–VI semiconductors", "design": {"semiconductor": "InAlAs2", "face": "(001)", "contact": "Pt3Ga"}, "name": "Pt₃Ga on InAlAs₂(001)", "semiconductor": "InAlAs2", "semiconductor_face": "(001)", "contact": "Pt3Ga", "contact_structure": "relaxed from COD 1523390", "contact_space_group": "P4/mbm", "spin": "none, so any magnetic order is left out", "terminating_element": null, "segregated_element": null, "method": "Periodic cells of alternating semiconductor and contact, each with two interfaces and its own orientation of the contact, which takes the strain. The learned potential PET-MAD chose each cell's endings and arrangement. Our DFT code then relaxed all but the semiconductor's middle in r²SCAN (PAW, 480 eV). A barrier joins r²SCAN's Fermi level to the bulk's HSE06 band edges through the electrostatic potential in that middle, with spin–orbit coupling in the valence edge. It and the interface energy are means of the cell's two interfaces. The interface energy is against the bulk semiconductor and the strained contact, whose strain energy is the learned potential's, at the chemical potentials given, which are in the middle of any range that is left free, and against the pure element for any added atoms. That with no reservoir has each cell at the potentials that favour it least, of those that the two crystals allow with the difference between the two mixed elements held as given. A relaxation has settled once its forces are under 0.12 eV/Å and the next step promises under 0.03 eV, or once they are under 0.35 eV/Å and two steps have gained under 0.03 eV.", "check_against_measurements": {"summary": "This method failed its comparison with measurements on such contacts. Against 47 published barriers of cleanly laid contacts on III–V crystals, nearly all pure metals and two on an antimony-covered face, it was 0.30 eV off (root mean square), and 0.19 eV too low on average. The difference between two contacts on one crystal was 0.22 eV off, which is worse than the 0.17 eV of predicting none, though the difference between two semiconductors under one metal did beat that. These compounds, the ordered alloys and interface energies are unchecked. So these values are this method's, and aren't known to be a real contact's.", "properties": {}}, "notes": ["arsenic's chemical potential is against its layers as r²SCAN relaxed them, which lie much further apart than in grey arsenic", "every interface is clean and at 0 K; the search lets the outer 3 to 4 Å of each crystal mix, which for a reactive metal can take up most or all of the contact, as that may be only 11 Å thick", "the search is short and can miss the lowest arrangement, and the barriers have no image lowering or band bending", "the k-mesh is shifted to leave out the zone's centre, so states at a band's very edge aren't sampled; a negative barrier means that the Fermi level lies in the band, and its size is rough", "VASP supplied the band edges' small steps from the k-mesh to the true extrema, and the spin–orbit shift", "the two mixed elements' chemical potentials differ as the energies of formation of InAs and AlAs do, or as nearly as the contact allows", "InAlAs₂ is an ordered crystal, which stands for the alloy with equal parts"], "caution": "Some of these results are doubtful; see the notes after them.", "electron_barrier_eV": 0.75, "hole_barrier_eV": 0.61, "hse06_band_gap_eV": 1.36, "interface_energy_J_per_m2": -0.15, "interface_energy_with_no_reservoir_J_per_m2": 0.44, "values_are": "means over the cells", "cells_without_a_result": 0, "barrier_standard_error_eV": 0.19, "barrier_standard_error_is": "from the difference between a cell's two interfaces", "chemical_potentials_against_the_elements_eV": {"In": -0.37, "Al": -0.85, "As": -0.37, "Pt": -0.32, "Ga": -0.96}, "cells": [{"contact_face": "(111)", "contact_strains_percent": [6.9, -5.7], "area_angstrom2": 69.1, "formula": "Al21As32Ga12In16Pt45", "electron_barrier_eV": 0.84, "hole_barrier_eV": 0.52, "interface_energy_J_per_m2": -0.14, "rough_electron_barriers_at_the_semiconductors_upper_and_lower_faces_from_the_field_in_its_middle_eV": [1.27, 0.4], "k_mesh": [4, 4, 1], "largest_force_eV_per_angstrom": 0.102, "relaxation_settled": true, "thickest_mixed_layer_angstrom": 2.3, "contact_atoms": 57, "contact_atoms_over_3.6_angstrom_from_the_semiconductors": 26, "structure_from_the_learned_potential": {"lattice_angstrom": [[-8.311, 0.0, 0.0], [-4.156, -8.311, 0.0], [-1.781, -1.498, 36.906]], "species": ["Pt", "Pt", "Pt", "Pt", "Ga", "Ga", "Pt", "Pt", "Pt", "Pt", "Pt", "Al", "Pt", "Al", "Al", "Al", "Pt", "Al", "Pt", "Pt", "As", "As", "As", "As", "In", "In", "In", "In", "As", "As", "As", "As", "Al", "Al", "Al", "Al", "As", "As", "As", "As", "In", "In", "In", "In", "As", "As", "As", "As", "Al", "Al", "Al", "Al", "As", "As", "As", "As", "In", "In", "In", "In", "As", "As", "As", "As", "Al", "Al", "Al", "Al", "As", "As", "As", "As", "In", "In", "In", "In", "As", "As", "Pt", "Pt", "As", "As", "Al", "Al", "Al", "Al", "Pt", "Pt", "Pt", "Pt", "Pt", "Pt", "Ga", "Ga", "Pt", "Pt", "Pt", "Pt", "Ga", "Pt", "Pt", "Ga", "Pt", "Pt", "Pt", "Pt", "Ga", "Pt", "Pt", "Ga", "Pt", "Pt", "Pt", "Pt", "Ga", "Pt", "Pt", "Ga", "Pt", "Pt", "Pt", "Pt", "Ga", "Pt", "Pt", "Ga"], "cartesian_positions_angstrom": [[-2.39, -2.92, -16.742], [-6.526, -3.382, -16.265], [-8.791, -7.618, -16.352], [-4.277, -7.561, -16.273], [-10.699, -5.803, -15.751], [-6.497, -5.906, -15.695], [-8.607, -1.784, -15.197], [-4.471, -1.803, -15.141], [-2.42, -0.012, -14.866], [-4.735, -4.484, -14.395], [-8.292, -4.498, -14.383], [-2.331, -3.196, -14.333], [-10.746, -8.25, -14.149], [-6.586, -2.478, -13.917], [-8.523, -6.947, -13.848], [-4.537, -6.973, -13.753], [-10.675, -5.54, -13.17], [-3.857, -1.411, -12.786], [-1.43, -1.542, -12.625], [-6.552, -4.27, -12.164], [-6.437, -7.432, -12.195], [-4.109, -3.951, -12.036], [-9.006, -3.906, -12.004], [-5.878, -0.338, -11.81], [-10.333, -6.265, -10.5], [-6.399, -2.432, -10.227], [-2.041, -1.896, -10.102], [-6.244, -5.862, -10.002], [-4.023, -6.237, -8.696], [-4.22, -2.086, -8.675], [-8.419, -6.215, -8.616], [-8.315, -2.078, -8.492], [-8.346, -4.188, -7.198], [-4.106, -4.166, -7.299], [-8.332, -8.31, -7.288], [0.03, 0.054, -7.242], [-10.408, -4.154, -5.877], [-6.205, -4.166, -5.94], [-10.376, -8.308, -5.899], [-6.238, -8.304, -5.94], [-10.389, -6.233, -4.298], [-6.233, -6.233, -4.298], [-6.233, -2.078, -4.298], [-2.078, -2.078, -4.298], [-8.311, -6.233, -2.695], [-4.156, -6.233, -2.695], [-4.156, -2.078, -2.695], [-8.311, -2.078, -2.695], [-8.311, -4.156, -1.348], [-4.156, -4.156, -1.348], [-8.311, -8.311, -1.348], [0.0, 0.0, -1.348], [-10.389, -4.156, 0.0], [-6.233, -4.156, 0.0], [-10.389, -8.311, 0.0], [-6.233, -8.311, 0.0], [-10.389, -6.233, 1.603], [-6.233, -6.233, 1.603], [-6.233, -2.078, 1.603], [-2.078, -2.078, 1.603], [-8.311, -6.233, 3.206], [-4.156, -6.233, 3.206], [-4.156, -2.078, 3.206], [-8.311, -2.078, 3.206], [-8.311, -4.156, 4.554], [-4.156, -4.156, 4.554], [-8.311, -8.311, 4.554], [0.0, 0.0, 4.554], [-10.388, -4.178, 5.784], [-6.234, -4.177, 5.784], [-10.39, -8.248, 6.018], [-6.235, -8.248, 6.018], [-6.24, -2.148, 7.458], [-2.088, -2.149, 7.457], [-10.394, -6.07, 7.624], [-6.23, -6.069, 7.622], [-4.163, -3.044, 8.866], [-8.319, -3.021, 8.879], [-8.312, -5.48, 9.369], [-4.158, -5.499, 9.362], [-8.31, -7.832, 10.057], [-4.153, -7.812, 10.147], [-10.38, -5.672, 10.956], [-6.249, -5.674, 10.955], [-4.162, -2.009, 11.074], [-8.331, -1.962, 11.079], [-10.337, -8.228, 11.643], [-6.283, -8.237, 11.64], [-8.322, -4.429, 11.995], [-4.163, -4.528, 11.992], [-6.216, -2.71, 12.375], [-2.117, -2.711, 12.387], [-8.321, -6.876, 12.881], [-4.162, -6.999, 12.929], [-4.164, -1.032, 13.396], [-10.368, -5.285, 13.584], [-6.27, -5.292, 13.572], [-8.321, -1.291, 13.481], [-4.16, -3.586, 14.406], [-6.111, -7.868, 14.448], [-10.532, -7.866, 14.454], [-8.316, -3.711, 14.554], [-4.165, -5.956, 15.36], [-6.112, -2.126, 15.17], [-8.323, -6.46, 15.392], [-2.224, -2.115, 15.197], [-8.32, -0.282, 16.052], [-6.465, -4.577, 16.234], [-10.172, -4.572, 16.243], [-4.15, -0.585, 16.159], [-8.322, -2.608, 16.986], [-6.123, -7.104, 17.091], [-10.521, -7.088, 17.1], [-4.163, -3.307, 17.108], [-8.31, -5.347, 17.879], [-2.328, -1.345, 17.885], [-5.997, -1.334, 17.824], [-4.168, -5.693, 17.984], [-8.323, -7.738, 18.718], [-1.839, -3.816, 18.875], [-4.165, -8.29, 18.708], [-6.49, -3.782, 18.868], [-4.173, -1.994, 19.519], [-10.525, -6.42, 19.816], [-6.117, -6.396, 19.783], [-8.343, -2.332, 19.854]]}, "structure_relaxed_in_r2scan": {"lattice_angstrom": [[-8.311, 0.0, 0.0], [-4.156, -8.311, 0.0], [-1.748, -1.313, 36.971]], "species": ["Pt", "Pt", "Pt", "Pt", "Ga", "Ga", "Pt", "Pt", "Pt", "Pt", "Pt", "Al", "Pt", "Al", "Al", "Al", "Pt", "Al", "Pt", "Pt", "As", "As", "As", "As", "In", "In", "In", "In", "As", "As", "As", "As", "Al", "Al", "Al", "Al", "As", "As", "As", "As", "In", "In", "In", "In", "As", "As", "As", "As", "Al", "Al", "Al", "Al", "As", "As", "As", "As", "In", "In", "In", "In", "As", "As", "As", "As", "Al", "Al", "Al", "Al", "As", "As", "As", "As", "In", "In", "In", "In", "As", "As", "Pt", "Pt", "As", "As", "Al", "Al", "Al", "Al", "Pt", "Pt", "Pt", "Pt", "Pt", "Pt", "Ga", "Ga", "Pt", "Pt", "Pt", "Pt", "Ga", "Pt", "Pt", "Ga", "Pt", "Pt", "Pt", "Pt", "Ga", "Pt", "Pt", "Ga", "Pt", "Pt", "Pt", "Pt", "Ga", "Pt", "Pt", "Ga", "Pt", "Pt", "Pt", "Pt", "Ga", "Pt", "Pt", "Ga"], "cartesian_positions_angstrom": [[-2.418, -3.185, -16.739], [-6.559, -3.402, -16.355], [-8.686, -7.964, -16.715], [-4.349, -7.497, -16.218], [-10.952, -5.659, -15.86], [-6.47, -5.94, -15.779], [-8.661, -1.802, -15.282], [-4.451, -1.888, -15.164], [-2.521, 0.065, -14.662], [-4.696, -4.517, -14.521], [-8.256, -4.438, -14.362], [-2.308, -3.185, -14.306], [-10.843, -8.339, -14.138], [-6.575, -2.526, -14.012], [-8.764, -6.914, -14.46], [-4.504, -6.951, -13.747], [-10.633, -5.606, -13.272], [-3.834, -1.256, -12.869], [-1.405, -1.673, -12.547], [-6.572, -4.236, -12.111], [-6.154, -7.584, -12.115], [-4.137, -3.972, -12.134], [-9.027, -4.046, -11.965], [-5.834, -0.28, -11.816], [-10.328, -6.249, -10.512], [-6.391, -2.353, -10.263], [-2.048, -1.923, -10.05], [-6.259, -5.898, -10.021], [-4.022, -6.216, -8.702], [-4.239, -2.081, -8.654], [-8.424, -6.214, -8.61], [-8.289, -2.082, -8.485], [-8.329, -4.184, -7.193], [-4.106, -4.159, -7.286], [-8.322, -8.31, -7.276], [0.032, 0.055, -7.249], [-10.398, -4.152, -5.877], [-6.2, -4.167, -5.925], [-10.374, -8.305, -5.897], [-6.229, -8.3, -5.933], [-10.389, -6.233, -4.298], [-6.233, -6.233, -4.298], [-6.233, -2.078, -4.298], [-2.078, -2.078, -4.298], [-8.311, -6.233, -2.695], [-4.156, -6.233, -2.695], [-4.156, -2.078, -2.695], [-8.311, -2.078, -2.695], [-8.311, -4.156, -1.348], [-4.156, -4.156, -1.348], [-8.311, -8.311, -1.348], [0.0, 0.0, -1.348], [-10.389, -4.156, 0.0], [-6.233, -4.156, 0.0], [-10.389, -8.311, 0.0], [-6.233, -8.311, 0.0], [-10.389, -6.233, 1.603], [-6.233, -6.233, 1.603], [-6.233, -2.078, 1.603], [-2.078, -2.078, 1.603], [-8.311, -6.233, 3.206], [-4.156, -6.233, 3.206], [-4.156, -2.078, 3.206], [-8.311, -2.078, 3.206], [-8.311, -4.156, 4.554], [-4.156, -4.156, 4.554], [-8.311, -8.311, 4.554], [0.0, 0.0, 4.554], [-10.388, -4.205, 5.776], [-6.233, -4.209, 5.787], [-10.39, -8.24, 6.018], [-6.237, -8.217, 6.017], [-6.234, -2.162, 7.415], [-2.074, -2.147, 7.39], [-10.409, -6.062, 7.659], [-6.235, -6.042, 7.699], [-4.139, -2.984, 8.814], [-8.319, -2.979, 8.818], [-8.363, -5.445, 9.417], [-4.129, -5.446, 9.417], [-8.408, -7.75, 10.211], [-4.084, -7.766, 10.186], [-10.408, -4.856, 10.856], [-6.24, -5.64, 10.934], [-4.08, -2.075, 11.062], [-8.386, -2.026, 11.054], [-10.395, -8.194, 11.799], [-6.257, -8.255, 11.534], [-8.23, -4.47, 12.056], [-4.258, -4.511, 12.092], [-6.231, -2.633, 12.238], [-2.081, -2.75, 12.446], [-8.218, -6.894, 12.92], [-4.208, -6.965, 12.869], [-4.172, -1.092, 13.391], [-10.379, -5.68, 13.382], [-6.275, -5.037, 13.849], [-8.294, -1.153, 13.423], [-3.992, -3.614, 14.5], [-6.213, -7.713, 14.258], [-10.386, -8.059, 14.754], [-8.426, -3.656, 14.486], [-4.128, -6.192, 15.326], [-6.179, -2.443, 15.041], [-8.33, -6.289, 15.443], [-2.123, -1.857, 15.25], [-8.3, -0.416, 16.135], [-6.279, -4.734, 16.539], [-10.368, -4.467, 15.9], [-4.116, -0.509, 16.14], [-8.329, -2.854, 16.933], [-6.171, -7.391, 16.967], [-10.44, -6.78, 17.286], [-4.165, -3.062, 17.138], [-8.25, -5.446, 17.947], [-2.126, -1.502, 18.096], [-6.182, -1.167, 17.491], [-4.254, -5.572, 17.883], [-8.321, -7.965, 18.731], [-1.929, -4.13, 18.676], [-4.154, -8.12, 18.785], [-6.417, -3.468, 18.95], [-4.021, -2.06, 19.711], [-10.467, -6.553, 20.054], [-6.265, -6.244, 19.507], [-8.572, -2.264, 19.761]]}}, {"contact_face": "(001)", "contact_strains_percent": [6.9, 6.9], "area_angstrom2": 69.1, "formula": "Al23As32Ga16In17Pt56", "electron_barrier_eV": 0.75, "hole_barrier_eV": 0.61, "interface_energy_J_per_m2": -0.31, "rough_electron_barriers_at_the_semiconductors_upper_and_lower_faces_from_the_field_in_its_middle_eV": [0.52, 0.98], "k_mesh": [4, 4, 1], "largest_force_eV_per_angstrom": 0.078, "relaxation_settled": true, "thickest_mixed_layer_angstrom": 3.3, "contact_atoms": 72, "contact_atoms_over_3.6_angstrom_from_the_semiconductors": 38, "structure_from_the_learned_potential": {"lattice_angstrom": [[8.311, 0.0, 0.0], [0.0, 8.311, 0.0], [-2.124, -1.955, 41.712]], "species": ["Ga", "Ga", "Ga", "Ga", "Pt", "Pt", "Pt", "Pt", "Pt", "Al", "Pt", "Al", "Al", "Al", "Pt", "Al", "Pt", "In", "Pt", "Pt", "As", "As", "Pt", "As", "Pt", "As", "In", "In", "In", "In", "As", "As", "As", "As", "Al", "Al", "Al", "Al", "As", "As", "As", "As", "In", "In", "In", "In", "As", "As", "As", "As", "Al", "Al", "Al", "Al", "As", "As", "As", "As", "In", "In", "In", "In", "As", "As", "As", "As", "Al", "Al", "Al", "Al", "As", "As", "As", "As", "In", "In", "In", "In", "As", "As", "As", "As", "Al", "Al", "Al", "Al", "Pt", "Al", "Pt", "Pt", "Pt", "Pt", "Pt", "Al", "Pt", "Pt", "Pt", "Pt", "Pt", "Pt", "Ga", "Ga", "Ga", "Ga", "Pt", "Pt", "Pt", "Pt", "Pt", "Pt", "Pt", "Pt", "Ga", "Ga", "Ga", "Ga", "Pt", "Pt", "Pt", "Pt", "Pt", "Pt", "Pt", "Pt", "Pt", "Pt", "Pt", "Pt", "Pt", "Pt", "Pt", "Pt", "Ga", "Ga", "Ga", "Ga", "Pt", "Pt", "Pt", "Pt", "Pt", "Pt", "Pt", "Pt"], "cartesian_positions_angstrom": [[2.395, 1.39, -17.228], [2.394, 5.922, -17.098], [6.528, 5.534, -17.006], [6.571, 2.298, -16.783], [0.757, 7.816, -16.606], [0.519, 4.083, -16.494], [4.274, 4.22, -16.343], [4.534, 7.077, -16.266], [4.251, 1.58, -15.587], [6.815, 8.148, -15.355], [0.176, 1.737, -15.039], [2.381, 3.292, -15.024], [2.611, 8.039, -14.884], [0.475, 5.96, -14.888], [6.599, 3.954, -14.816], [4.652, 5.51, -14.197], [4.99, 7.965, -13.713], [4.256, 2.044, -12.863], [7.085, 6.307, -13.151], [1.772, 6.845, -12.931], [7.849, 3.999, -12.723], [0.432, 0.591, -12.914], [1.667, 2.757, -12.619], [3.036, 4.813, -12.201], [5.551, 4.206, -12.035], [6.458, 0.07, -11.773], [2.175, 6.832, -10.182], [6.262, 6.072, -10.196], [6.156, 2.429, -10.146], [2.073, 1.571, -10.22], [8.384, 6.2, -8.657], [4.186, 6.288, -8.572], [4.095, 2.065, -8.567], [8.293, 2.067, -8.648], [-0.041, -0.028, -7.289], [0.037, 4.145, -7.275], [4.179, 8.327, -7.202], [4.137, 4.176, -7.265], [6.246, -0.002, -5.877], [6.244, 4.156, -5.929], [2.051, -0.0, -5.918], [2.084, 4.157, -5.894], [6.233, 6.233, -4.298], [6.233, 2.078, -4.298], [2.078, 6.233, -4.298], [2.078, 2.078, -4.298], [0.0, 6.233, -2.695], [0.0, 2.078, -2.695], [4.156, 6.233, -2.695], [4.156, 2.078, -2.695], [0.0, 0.0, -1.348], [0.0, 4.156, -1.348], [4.156, 8.311, -1.348], [4.156, 4.156, -1.348], [6.233, 0.0, 0.0], [6.233, 4.156, 0.0], [2.078, 0.0, 0.0], [2.078, 4.156, 0.0], [6.233, 6.233, 1.603], [6.233, 2.078, 1.603], [2.078, 6.233, 1.603], [2.078, 2.078, 1.603], [0.0, 6.233, 3.206], [0.0, 2.078, 3.206], [4.156, 6.233, 3.206], [4.156, 2.078, 3.206], [0.0, 0.0, 4.554], [0.0, 4.156, 4.554], [4.156, 8.311, 4.554], [4.156, 4.156, 4.554], [6.233, -0.005, 5.898], [6.23, 4.203, 5.895], [2.084, -0.096, 5.912], [2.075, 4.137, 5.924], [2.017, 1.999, 7.457], [6.286, 2.098, 7.448], [6.319, 6.26, 7.535], [2.178, 6.169, 7.595], [4.128, 2.05, 9.049], [0.079, 6.33, 9.096], [4.29, 6.185, 9.215], [8.267, 2.284, 9.185], [4.375, 8.374, 10.572], [4.348, 4.01, 10.619], [0.254, 8.201, 10.72], [8.319, 4.454, 10.689], [6.554, 1.425, 10.846], [2.455, 2.07, 11.446], [2.238, 4.45, 11.929], [2.318, 8.03, 12.099], [4.393, 6.203, 11.847], [6.233, 4.037, 12.175], [0.238, 2.617, 12.375], [6.418, 7.939, 12.495], [0.114, 6.392, 12.601], [4.574, 1.567, 12.718], [6.071, 6.08, 14.072], [2.22, 1.814, 14.11], [2.625, 6.069, 14.09], [6.859, 1.621, 14.15], [4.39, 4.049, 14.129], [0.473, 0.022, 14.233], [0.393, 3.978, 14.388], [4.267, 7.95, 14.403], [6.579, 3.936, 15.827], [2.336, 8.07, 16.134], [4.416, 5.913, 16.316], [0.334, 1.898, 16.252], [0.208, 6.176, 15.59], [4.501, 1.893, 15.672], [6.376, 8.049, 16.061], [2.461, 3.911, 15.861], [4.484, 3.766, 17.787], [0.228, 7.932, 17.771], [4.453, 8.266, 17.8], [0.22, 4.027, 17.756], [1.988, 5.83, 17.744], [6.292, 1.94, 17.756], [6.82, 5.932, 17.764], [2.662, 1.962, 17.786], [6.536, 8.072, 19.496], [2.372, 3.932, 19.713], [0.274, 6.032, 19.927], [4.475, 1.787, 19.857], [4.416, 5.958, 19.164], [0.303, 1.887, 19.217], [6.499, 3.958, 19.658], [2.352, 8.015, 19.391], [6.1, 6.115, 21.409], [2.124, 1.657, 21.298], [2.734, 6.123, 21.411], [6.79, 1.793, 21.359], [4.419, 8.003, 21.34], [0.27, 3.675, 21.27], [4.438, 4.118, 21.302], [0.257, 8.21, 21.302], [6.409, 3.961, 23.109], [2.529, 8.118, 23.321], [4.454, 6.07, 23.784], [0.333, 1.726, 23.362], [0.267, 5.928, 22.716], [4.439, 1.889, 22.831], [6.388, 8.138, 23.326], [2.333, 3.881, 22.954]]}, "structure_relaxed_in_r2scan": {"lattice_angstrom": [[8.311, 0.0, 0.0], [0.0, 8.311, 0.0], [-2.105, -1.968, 41.71]], "species": ["Ga", "Ga", "Ga", "Ga", "Pt", "Pt", "Pt", "Pt", "Pt", "Al", "Pt", "Al", "Al", "Al", "Pt", "Al", "Pt", "In", "Pt", "Pt", "As", "As", "Pt", "As", "Pt", "As", "In", "In", "In", "In", "As", "As", "As", "As", "Al", "Al", "Al", "Al", "As", "As", "As", "As", "In", "In", "In", "In", "As", "As", "As", "As", "Al", "Al", "Al", "Al", "As", "As", "As", "As", "In", "In", "In", "In", "As", "As", "As", "As", "Al", "Al", "Al", "Al", "As", "As", "As", "As", "In", "In", "In", "In", "As", "As", "As", "As", "Al", "Al", "Al", "Al", "Pt", "Al", "Pt", "Pt", "Pt", "Pt", "Pt", "Al", "Pt", "Pt", "Pt", "Pt", "Pt", "Pt", "Ga", "Ga", "Ga", "Ga", "Pt", "Pt", "Pt", "Pt", "Pt", "Pt", "Pt", "Pt", "Ga", "Ga", "Ga", "Ga", "Pt", "Pt", "Pt", "Pt", "Pt", "Pt", "Pt", "Pt", "Pt", "Pt", "Pt", "Pt", "Pt", "Pt", "Pt", "Pt", "Ga", "Ga", "Ga", "Ga", "Pt", "Pt", "Pt", "Pt", "Pt", "Pt", "Pt", "Pt"], "cartesian_positions_angstrom": [[2.408, 1.373, -17.306], [2.394, 5.974, -17.146], [6.484, 5.527, -17.033], [6.612, 2.316, -16.828], [0.738, 7.863, -16.61], [0.466, 4.072, -16.5], [4.216, 4.247, -16.312], [4.612, 7.111, -16.266], [4.228, 1.596, -15.62], [6.847, 8.159, -15.374], [0.143, 1.777, -14.976], [2.326, 3.258, -15.057], [2.637, 8.025, -14.943], [0.47, 5.976, -14.933], [6.561, 3.966, -14.806], [4.646, 5.568, -14.212], [5.047, 8.012, -13.714], [4.238, 2.059, -12.908], [7.1, 6.282, -13.17], [1.859, 6.8, -12.99], [7.815, 3.975, -12.695], [0.52, 0.596, -12.902], [1.695, 2.82, -12.609], [3.038, 4.826, -12.121], [5.502, 4.225, -12.054], [6.543, 0.037, -11.782], [2.154, 6.891, -10.19], [6.28, 6.041, -10.184], [6.176, 2.437, -10.156], [2.066, 1.537, -10.236], [8.394, 6.191, -8.64], [4.175, 6.272, -8.594], [4.097, 2.062, -8.587], [8.304, 2.072, -8.635], [-0.046, -0.028, -7.287], [0.038, 4.14, -7.263], [4.176, 8.316, -7.217], [4.135, 4.172, -7.272], [6.239, -0.001, -5.874], [6.239, 4.154, -5.919], [2.052, 0.002, -5.91], [2.088, 4.154, -5.884], [6.233, 6.233, -4.298], [6.233, 2.078, -4.298], [2.078, 6.233, -4.298], [2.078, 2.078, -4.298], [0.0, 6.233, -2.695], [0.0, 2.078, -2.695], [4.156, 6.233, -2.695], [4.156, 2.078, -2.695], [0.0, 0.0, -1.348], [0.0, 4.156, -1.348], [4.156, 8.311, -1.348], [4.156, 4.156, -1.348], [6.233, 0.0, 0.0], [6.233, 4.156, 0.0], [2.078, 0.0, 0.0], [2.078, 4.156, 0.0], [6.233, 6.233, 1.603], [6.233, 2.078, 1.603], [2.078, 6.233, 1.603], [2.078, 2.078, 1.603], [0.0, 6.233, 3.206], [0.0, 2.078, 3.206], [4.156, 6.233, 3.206], [4.156, 2.078, 3.206], [0.0, 0.0, 4.554], [0.0, 4.156, 4.554], [4.156, 8.311, 4.554], [4.156, 4.156, 4.554], [6.229, -0.015, 5.916], [6.225, 4.178, 5.918], [2.078, -0.075, 5.927], [2.076, 4.115, 5.923], [1.929, 2.006, 7.507], [6.267, 2.068, 7.499], [6.307, 6.243, 7.555], [2.15, 6.154, 7.574], [4.071, 1.992, 9.103], [0.079, 6.377, 9.099], [4.257, 6.098, 9.202], [8.229, 2.512, 9.229], [4.306, 8.228, 10.595], [4.36, 3.979, 10.655], [0.283, 8.162, 10.79], [8.264, 4.663, 10.887], [6.448, 1.282, 10.604], [2.588, 2.034, 11.392], [2.204, 4.356, 12.052], [2.368, 8.042, 12.176], [4.385, 6.104, 11.897], [6.195, 3.916, 12.282], [0.243, 2.355, 11.909], [6.491, 8.033, 12.557], [0.186, 6.456, 12.685], [4.638, 1.494, 12.712], [6.154, 6.106, 14.05], [2.138, 1.928, 14.014], [2.665, 6.062, 14.114], [6.932, 1.807, 14.099], [4.416, 4.139, 14.231], [0.424, 0.05, 14.395], [0.341, 3.823, 14.168], [4.341, 7.929, 14.432], [6.573, 3.973, 15.886], [2.353, 8.149, 16.024], [4.471, 6.025, 16.314], [0.336, 1.932, 16.288], [0.259, 5.976, 15.521], [4.475, 1.955, 15.543], [6.537, 8.106, 15.963], [2.394, 3.942, 15.914], [4.48, 3.804, 17.723], [0.276, 7.979, 17.774], [4.483, 8.263, 17.779], [0.272, 4.095, 17.754], [2.0, 5.993, 17.7], [6.219, 1.904, 17.713], [6.88, 6.028, 17.746], [2.719, 1.914, 17.769], [6.526, 8.116, 19.536], [2.374, 3.976, 19.559], [0.3, 6.09, 19.934], [4.476, 1.85, 19.895], [4.44, 5.984, 19.136], [0.282, 1.894, 19.159], [6.513, 3.982, 19.561], [2.415, 8.054, 19.476], [6.109, 6.071, 21.373], [2.092, 1.764, 21.276], [2.732, 6.069, 21.4], [6.818, 1.901, 21.345], [4.419, 7.989, 21.308], [0.314, 3.718, 21.19], [4.433, 4.1, 21.268], [0.267, 8.265, 21.304], [6.381, 3.981, 23.153], [2.541, 8.166, 23.261], [4.472, 6.157, 23.749], [0.318, 1.726, 23.397], [0.239, 5.881, 22.685], [4.445, 1.899, 22.797], [6.431, 8.145, 23.193], [2.322, 3.888, 22.984]]}}, {"contact_face": "(110)", "contact_strains_percent": [6.9, 5.0], "area_angstrom2": 69.1, "formula": "Al21As31Ga12In17Pt43", "electron_barrier_eV": 0.67, "hole_barrier_eV": 0.69, "interface_energy_J_per_m2": 0.01, "rough_electron_barriers_at_the_semiconductors_upper_and_lower_faces_from_the_field_in_its_middle_eV": [0.94, 0.41], "depth_of_the_deepest_atom_whose_bonding_differs_from_the_bulks_angstrom": 5.8, "k_mesh": [4, 4, 1], "largest_force_eV_per_angstrom": 0.041, "relaxation_settled": true, "thickest_mixed_layer_angstrom": 3.3, "contact_atoms": 55, "contact_atoms_over_3.6_angstrom_from_the_semiconductors": 22, "structure_from_the_learned_potential": {"lattice_angstrom": [[8.311, 0.0, 0.0], [0.0, 8.311, 0.0], [0.261, 0.87, 36.569]], "species": ["Ga", "Ga", "Ga", "Ga", "Pt", "Pt", "Pt", "Pt", "Pt", "Al", "Al", "Pt", "Pt", "In", "Al", "Al", "Pt", "Pt", "Al", "Pt", "Pt", "As", "As", "As", "Pt", "As", "In", "In", "In", "In", "As", "As", "As", "As", "Al", "Al", "Al", "Al", "As", "As", "As", "As", "In", "In", "In", "In", "As", "As", "As", "As", "Al", "Al", "Al", "Al", "As", "As", "As", "As", "In", "In", "In", "In", "As", "As", "As", "As", "Al", "Al", "Al", "Al", "As", "As", "As", "As", "In", "In", "In", "In", "As", "Pt", "As", "As", "Pt", "Al", "Al", "Al", "Pt", "Pt", "Pt", "Al", "Pt", "Pt", "Pt", "Pt", "Pt", "Pt", "Ga", "Ga", "Ga", "Ga", "Pt", "Pt", "Pt", "Pt", "Pt", "Pt", "Pt", "Pt", "Ga", "Ga", "Ga", "Ga", "Pt", "Pt", "Pt", "Pt", "Pt", "Pt", "Pt", "Pt", "Pt", "Pt", "Pt", "Pt"], "cartesian_positions_angstrom": [[6.581, 5.865, -16.955], [2.167, 1.105, -16.975], [2.179, 6.195, -16.952], [6.353, 1.824, -16.86], [4.192, 7.721, -16.63], [7.977, 3.751, -16.441], [0.171, 7.732, -16.514], [4.321, 4.912, -16.166], [4.055, 2.182, -15.761], [2.137, 3.806, -15.265], [6.243, 4.126, -14.662], [6.092, 0.144, -14.802], [2.254, 8.128, -14.606], [0.154, 1.559, -14.568], [0.316, 6.552, -14.384], [4.416, 6.581, -14.307], [0.274, 4.18, -13.729], [4.038, 3.729, -13.496], [4.241, 1.224, -13.477], [6.638, 6.296, -12.959], [6.439, 2.147, -12.783], [2.656, 8.143, -12.123], [2.015, 4.074, -11.995], [7.528, 0.108, -11.938], [3.991, 6.0, -11.909], [5.935, 4.284, -11.69], [2.104, 1.953, -10.389], [6.066, 6.861, -10.192], [1.939, 6.107, -10.162], [6.243, 1.829, -10.086], [4.103, 2.054, -8.632], [0.087, 2.072, -8.636], [8.171, 6.246, -8.635], [4.077, 6.261, -8.552], [0.012, 0.012, -7.261], [0.025, 4.15, -7.28], [4.119, 8.335, -7.209], [4.193, 4.144, -7.267], [6.232, 0.003, -5.92], [6.263, 4.146, -5.923], [2.054, 0.002, -5.883], [2.102, 4.162, -5.927], [6.233, 6.233, -4.298], [6.233, 2.078, -4.298], [2.078, 6.233, -4.298], [2.078, 2.078, -4.298], [0.0, 6.233, -2.695], [0.0, 2.078, -2.695], [4.156, 6.233, -2.695], [4.156, 2.078, -2.695], [0.0, 0.0, -1.348], [0.0, 4.156, -1.348], [4.156, 8.311, -1.348], [4.156, 4.156, -1.348], [6.233, 0.0, 0.0], [6.233, 4.156, 0.0], [2.078, 0.0, 0.0], [2.078, 4.156, 0.0], [6.233, 6.233, 1.603], [6.233, 2.078, 1.603], [2.078, 6.233, 1.603], [2.078, 2.078, 1.603], [0.0, 6.233, 3.206], [0.0, 2.078, 3.206], [4.156, 6.233, 3.206], [4.156, 2.078, 3.206], [0.0, 0.0, 4.554], [0.0, 4.156, 4.554], [4.156, 8.311, 4.554], [4.156, 4.156, 4.554], [6.227, 0.004, 5.822], [6.244, 4.107, 5.881], [2.066, 0.064, 5.903], [2.091, 3.954, 6.026], [1.259, 6.274, 7.201], [6.97, 2.032, 7.332], [6.537, 6.236, 7.354], [1.478, 1.756, 7.864], [3.943, 6.201, 8.618], [2.27, 4.226, 8.668], [5.308, 1.763, 9.374], [8.047, 7.734, 9.425], [2.895, 1.647, 10.249], [4.37, 4.088, 10.106], [0.294, 5.175, 10.17], [4.432, 7.892, 10.527], [6.169, 6.078, 10.085], [2.039, 7.141, 10.127], [6.749, 3.4, 10.61], [0.623, 2.42, 10.966], [6.739, 0.573, 11.187], [2.341, 4.401, 11.41], [4.983, 4.746, 12.485], [4.38, 0.432, 12.774], [8.186, 4.572, 12.618], [1.0, 0.41, 12.376], [6.69, 6.627, 12.626], [2.687, 2.325, 12.827], [2.692, 6.746, 12.653], [6.534, 2.59, 12.981], [6.912, 0.329, 14.055], [2.539, 4.661, 14.098], [4.532, 2.727, 14.447], [0.556, 6.646, 14.34], [4.667, 6.64, 14.557], [0.521, 2.46, 14.342], [6.644, 4.584, 14.918], [2.542, 0.429, 14.784], [6.832, 6.862, 16.162], [2.493, 2.616, 16.3], [2.512, 6.486, 16.177], [6.836, 2.413, 16.261], [8.556, 0.459, 16.276], [4.182, 4.588, 16.414], [0.82, 4.51, 16.247], [5.034, 0.632, 16.093], [2.705, 0.336, 17.618], [6.691, 4.549, 17.785], [0.458, 2.571, 18.184], [4.877, 6.759, 17.834], [0.544, 6.586, 17.993], [4.562, 2.496, 18.102], [2.482, 4.568, 18.783], [6.692, 0.574, 18.297]]}, "structure_relaxed_in_r2scan": {"lattice_angstrom": [[8.311, 0.0, 0.0], [0.0, 8.311, 0.0], [0.24, 0.876, 36.577]], "species": ["Ga", "Ga", "Ga", "Ga", "Pt", "Pt", "Pt", "Pt", "Pt", "Al", "Al", "Pt", "Pt", "In", "Al", "Al", "Pt", "Pt", "Al", "Pt", "Pt", "As", "As", "As", "Pt", "As", "In", "In", "In", "In", "As", "As", "As", "As", "Al", "Al", "Al", "Al", "As", "As", "As", "As", "In", "In", "In", "In", "As", "As", "As", "As", "Al", "Al", "Al", "Al", "As", "As", "As", "As", "In", "In", "In", "In", "As", "As", "As", "As", "Al", "Al", "Al", "Al", "As", "As", "As", "As", "In", "In", "In", "In", "As", "Pt", "As", "As", "Pt", "Al", "Al", "Al", "Pt", "Pt", "Pt", "Al", "Pt", "Pt", "Pt", "Pt", "Pt", "Pt", "Ga", "Ga", "Ga", "Ga", "Pt", "Pt", "Pt", "Pt", "Pt", "Pt", "Pt", "Pt", "Ga", "Ga", "Ga", "Ga", "Pt", "Pt", "Pt", "Pt", "Pt", "Pt", "Pt", "Pt", "Pt", "Pt", "Pt", "Pt"], "cartesian_positions_angstrom": [[6.605, 5.833, -16.994], [2.191, 1.102, -17.012], [2.234, 6.215, -17.004], [6.377, 1.812, -16.883], [4.214, 7.778, -16.634], [7.984, 3.723, -16.462], [0.207, 7.744, -16.499], [4.318, 4.936, -16.151], [4.063, 2.203, -15.8], [2.118, 3.838, -15.284], [6.245, 4.117, -14.691], [6.133, 0.18, -14.778], [2.27, 8.147, -14.572], [0.196, 1.582, -14.561], [0.349, 6.557, -14.388], [4.443, 6.629, -14.373], [0.264, 4.192, -13.728], [3.997, 3.724, -13.567], [4.267, 1.248, -13.515], [6.622, 6.325, -13.014], [6.451, 2.16, -12.766], [2.775, 8.19, -12.097], [2.031, 4.042, -12.006], [7.52, 0.1, -11.954], [3.938, 5.979, -12.017], [5.946, 4.319, -11.786], [2.059, 1.925, -10.404], [6.018, 6.782, -10.247], [1.986, 6.059, -10.141], [6.206, 1.834, -10.103], [4.064, 2.044, -8.635], [0.054, 2.062, -8.644], [8.161, 6.24, -8.679], [4.082, 6.264, -8.509], [-0.0, -0.006, -7.276], [0.006, 4.153, -7.294], [4.112, 8.336, -7.189], [4.18, 4.133, -7.258], [6.233, 0.004, -5.907], [6.254, 4.145, -5.915], [2.036, 0.003, -5.877], [2.082, 4.159, -5.923], [6.233, 6.233, -4.298], [6.233, 2.078, -4.298], [2.078, 6.233, -4.298], [2.078, 2.078, -4.298], [0.0, 6.233, -2.695], [0.0, 2.078, -2.695], [4.156, 6.233, -2.695], [4.156, 2.078, -2.695], [0.0, 0.0, -1.348], [0.0, 4.156, -1.348], [4.156, 8.311, -1.348], [4.156, 4.156, -1.348], [6.233, 0.0, 0.0], [6.233, 4.156, 0.0], [2.078, 0.0, 0.0], [2.078, 4.156, 0.0], [6.233, 6.233, 1.603], [6.233, 2.078, 1.603], [2.078, 6.233, 1.603], [2.078, 2.078, 1.603], [0.0, 6.233, 3.206], [0.0, 2.078, 3.206], [4.156, 6.233, 3.206], [4.156, 2.078, 3.206], [0.0, 0.0, 4.554], [0.0, 4.156, 4.554], [4.156, 8.311, 4.554], [4.156, 4.156, 4.554], [6.229, -0.058, 5.84], [6.241, 4.092, 5.877], [2.07, 0.114, 5.92], [2.09, 3.923, 6.002], [1.294, 6.272, 7.16], [6.934, 2.003, 7.321], [6.674, 6.179, 7.4], [1.437, 1.773, 7.933], [3.978, 6.237, 8.579], [2.296, 4.228, 8.635], [5.246, 1.786, 9.354], [8.098, 7.8, 9.517], [2.858, 1.651, 10.339], [4.396, 4.177, 10.092], [0.318, 5.168, 10.144], [4.414, 7.906, 10.517], [6.212, 6.137, 10.125], [2.06, 7.108, 10.146], [6.739, 3.434, 10.537], [0.6, 2.46, 11.065], [6.694, 0.643, 11.167], [2.365, 4.413, 11.389], [4.976, 4.747, 12.508], [4.394, 0.486, 12.756], [8.212, 4.562, 12.604], [0.945, 0.417, 12.404], [6.694, 6.622, 12.651], [2.67, 2.346, 12.888], [2.644, 6.792, 12.69], [6.51, 2.648, 12.947], [6.885, 0.369, 14.033], [2.529, 4.669, 14.092], [4.555, 2.719, 14.497], [0.522, 6.634, 14.342], [4.625, 6.664, 14.501], [0.495, 2.493, 14.401], [6.661, 4.627, 14.908], [2.533, 0.453, 14.766], [6.788, 6.874, 16.16], [2.514, 2.64, 16.278], [2.507, 6.532, 16.168], [6.811, 2.423, 16.271], [8.54, 0.433, 16.258], [4.184, 4.647, 16.388], [0.857, 4.547, 16.288], [5.042, 0.585, 16.092], [2.711, 0.387, 17.59], [6.726, 4.603, 17.73], [0.451, 2.559, 18.148], [4.86, 6.756, 17.887], [0.564, 6.626, 18.021], [4.618, 2.535, 18.049], [2.478, 4.561, 18.775], [6.702, 0.566, 18.31]]}}], "notes_on_the_results": {"notes": ["at hole barriers under 0.09 eV the Fermi level is inside r²SCAN's own valence band, whose holes may hold the barrier up", "in all of its cells the two crystals have mixed, so the interface isn't abrupt: the barrier there is that of the mixed layer found, and not of the contact's own crystal and face, and the interface energy includes the heat of that reaction, as far as this thin cell and short search let it go", "the search could add or remove atoms at the chemical potentials given, as if from a reservoir, and the interface energy includes what that gained; had the two crystals been their only source, with pure elements left over or the alloy's proportions shifted, the same cells would give 0.44 J/m², or less if those elements reacted in turn", "along (001) this ordered alloy is a stack of pure planes, and the search tried only three of each face's four endings, so which parent compound's layer meets the contact, and a surplus of up to a plane, may come from that limit or from only a slight preference"]}, "run_times": ["structure search with the learned potential PET-MAD, 3 runs (124 to 144 atoms): 678 to 872 s each on 16 vCPUs (AMD EPYC).", "r²SCAN relaxation in our DFT code, 3 runs (124 to 144 atoms): 190 to 479 s each on 16 vCPUs (Intel Xeon).", "r²SCAN single point in our DFT code (126 atoms): 754 s on 16 vCPUs (AMD EPYC).", "r²SCAN single point in our DFT code (144 atoms): 217 s on 60 vCPUs (AMD EPYC).", "r²SCAN single point in our DFT code (124 atoms): 244 s on 16 vCPUs (AMD EPYC)."]}